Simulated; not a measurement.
{"formula": "CdSe2O5", "space_group": "C2/c", "property": "effective masses", "method": {"name": "r²SCAN without spin–orbit coupling or phonons, as the bare bands' conductivity masses, averaged over each edge's carriers at 300 K", "program": "The DFT code and BoltzTraP2 26.3.1", "known_error": "In our tests against HSE06 with spin–orbit coupling, r²SCAN's mean masses were 8% off for the electrons of 12 semiconductors and 13% off for the holes of nine, which were mostly too light."}, "notes": ["A carrier's mass is the harmonic mean over directions.", "The distance to the next band is the least at one k-point, among the states within 0.1 eV of the edge.", "Coordinates of k are in the reciprocal axes of the conventional cell.", "The remaining notes are on the crystal's structure and ground state.", "The gap in r²SCAN is typically 20 to 30% too narrow, by our tests."], "structure": {"cell": {"a": 8.116, "b": 11.36, "c": 6.063, "beta": 119.63}, "sites": [["Cd", "4e", 0, 0.0869, 0.25], ["Se", "8f", 0.1449, 0.3576, 0.1197], ["O", "4e", 0, 0.4149, 0.25], ["O", "8f", 0.1596, 0.0657, 0.6826], ["O", "8f", 0.2002, 0.2212, 0.2302]], "relaxed_in": "r²SCAN", "starting_structure": "a measured one from the Crystallography Open Database"}, "values": {"electron_mass_mₑ": 1.3, "electron_masses_by_direction_mₑ": {"along b": 0.7, "at 19° from a": 1.5, "at 19° from the normal to the ab plane": 6.0}, "electron_density_of_states_mass_mₑ": 1.9, "effective_density_of_conduction_states_at_300_K_per_cm3": 6.7e+19, "conduction_bottom_at": "Γ", "distance_to_the_next_conduction_band_eV": 0.4, "hole_mass_mₑ": 2.6, "hole_masses_by_direction_mₑ": {"at 19° from the normal to the ab plane": 1.7, "at 19° from a": 2.3, "along b": 6.7}, "hole_density_of_states_mass_mₑ": 5.3, "effective_density_of_valence_states_at_300_K_per_cm3": 3e+20, "valence_top_at": "near k = (0.45, 0.03, 0.15)", "distance_to_the_next_valence_band_eV": 0.01}, "ground_state": {"method": "r²SCAN", "program": "dft", "energy_above_hull_meV_per_atom": 0, "magnetic_order": "none"}, "run_times": {"this_property": ["r²SCAN single point with band energies, 5 runs (16 atoms, 45 k-points): from 11 s (bands at 76 k-points) to 22 s (bands at 285 k-points) on 16 vCPUs (AMD EPYC), summing to 89 s.", "r²SCAN single point with band energies (16 atoms, 45 k-points, bands at 1 k-point): 11 s on 4 vCPUs (AMD EPYC).", "BoltzTraP2, band interpolation and Boltzmann transport (16 atoms, 6 bands, 588 irreducible k-points): 7 s on 4 vCPUs (Intel Xeon).", "Together these used 25 vCPU-minutes."]}}